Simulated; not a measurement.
{"formula": "Ca2Pt6AsP", "space_group": "Pmmn", "property": "electric field gradients and quadrupole couplings", "method": {"name": "r²SCAN", "program": "dft", "known_error": "In our tests on 74 crystals, 83 quadrupole couplings of various elements lay typically 10% from the measured ones, and within 25% four times in five, though small ones can be far off."}, "notes": ["The gradients are for atoms at rest. Vzz is the tensor's principal value of largest size. A coupling is the size of eQVzz/h, for the isotope's tabulated quadrupole moment Q (Stone, IAEA, INDC(NDS)-0833, 2021). A site's number counts its element's sites in the structure's order.", "Spin–orbit coupling is left out, which can move the gradients at and beside Pt. In our tests it moved some heavy elements' by next to nothing, and Bi's in Bi₂Se₃ by over half."], "caution": "Some of these results are doubtful; see the notes after them.", "structure": {"origin_choice": 2, "cell": {"a": 5.556, "b": 8.403, "c": 8.158}, "sites": [["Ca", "4e", 0.25, 0.5083, 0.2269], ["Pt", "4e", 0.25, 0.0003, 0.6232], ["Pt", "4f", 0.0008, 0.25, 0.4966], ["Pt", "4f", 0.5028, 0.25, 0.0219], ["As", "2a", 0.25, 0.25, 0.7778], ["P", "2b", 0.25, 0.75, 0.751]], "relaxed_in": "r²SCAN", "starting_structure": "a calculated one from the Alexandria database"}, "values": {"sites": {"Ca": {"Vzz_1e21_V_per_m2": 0.52, "asymmetry": 0.07, "isotope": "43Ca", "quadrupole_coupling_size_MHz": 0.514, "highest_NQR_line_MHz": 0.11}, "Pt1": {"Vzz_1e21_V_per_m2": null}, "Pt2": {"Vzz_1e21_V_per_m2": null}, "Pt3": {"Vzz_1e21_V_per_m2": null}, "As": {"Vzz_1e21_V_per_m2": -3.81, "asymmetry": 0.68, "Vzz_axis": "along a", "isotope": "75As", "quadrupole_coupling_size_MHz": 28.7, "highest_NQR_line_MHz": 15.4}, "P": {"Vzz_1e21_V_per_m2": -0.8, "asymmetry": 0.78}}}, "ground_state": {"method": "r²SCAN", "program": "dft", "energy_above_hull_meV_per_atom": 58, "magnetic_order": "none"}, "notes_on_the_results": {"notes": ["In 10²¹ V/m², Vzz comes out as −19.5 (asymmetry 0.23) at Pt1, +15.4 (asymmetry 0.07) at Pt2 and +27.3 (asymmetry 0.75) at Pt3. That isn't given as a value, since it's what is left of large parts that cancel, on which our codes have disagreed.", "By Löwdin's projections, As's p orbital along the axis of Vzz holds 1.28 electrons, and the two across it 1.19 each on average. These counts move charge from anions to cations, so they compare only between sites with like neighbours, and to about 0.03 electron. In our tests an imbalance of under 0.2 electron followed the gradient poorly.", "At Ca and P, a coarser mesh of k-points may change the gradient by up to a quarter, or by 0.04 × 10²¹ V/m² where it is small."]}, "run_times": {"this_property": ["r²SCAN single point with electric field gradients, 2 runs (20 atoms): 31 s (250 k-points) and 74 s (504 k-points) on 16 vCPUs (Intel Xeon).", "r²SCAN single point (20 atoms, 250 k-points): 46 s on 16 vCPUs (Intel Xeon).", "Together these used 40 vCPU-minutes."]}}